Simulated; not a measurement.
{"formula": "MoGaB", "space_group": "Cmcm", "property": "orbital make-up of the electronic states", "method": {"name": "r²SCAN, with Löwdin's projections of the states", "program": "our DFT code", "known_error": "In our tests on 61 crystals, our DFT code and VASP agreed within 0.05 eV on a centre and 1 point on a share nine times in ten, but another choice of orbitals often changes a share by 10 to 60% of itself, and typically moves a centre by 0.1 eV, or by 0.3 for an early metal's d and 0.7 for a metal's p."}, "notes": ["Our DFT code projects the states on free atoms' orbitals, made orthogonal by Löwdin's method, and our own script averages over energy, so counts and shares are approximate.", "A shell's centre is the mean energy of the middle 80% of its filled states, over all its element's atoms, and its marks are the means around their 10% and 90% points. Its count includes its share of the bonds, so a formally empty shell has one too.", "Energies are from the Fermi level, and states are counted down to −17 eV. A shell may have gaps between its marks, so its centre is a mean and needn't be a level. Weight in a distant band can pull a mark far out, and the centre too.", "Densities of states are of both spins, and are converged to about 5%, except beside narrow peaks and in dips. Those at the Fermi level are averaged over about 0.1 eV, so beside a steep edge they take in its tail.", "The rest of the states lies in shells that aren't named, such as most elements' outer s, or in no orbital, as between the atoms. Most metals' empty p shells aren't projected on, so their neighbours' counts and shares take in part of that weight."], "structure": {"cell": {"a": 3.231, "b": 13.757, "c": 3.132}, "sites": [["Mo", "4c", 0, 0.0896, 0.25], ["Ga", "4c", 0, 0.2987, 0.25], ["B", "4c", 0, 0.4672, 0.25]], "relaxed_in": "r²SCAN", "starting_structure": "a calculated one from the Alexandria database"}, "values": {"filled_shells": {"Mo 4d": {"electrons_per_atom": 5.3, "centre_eV": -3.31, "lower_mark_eV": -7.7, "upper_mark_eV": -1.0}, "Ga 4s": {"electrons_per_atom": 0.9, "centre_eV": -7.37, "lower_mark_eV": -11.4, "upper_mark_eV": -1.9}, "Ga 4p": {"electrons_per_atom": 2.0, "centre_eV": -4.71, "lower_mark_eV": -10.1, "upper_mark_eV": -1.4}, "B 2p": {"electrons_per_atom": 2.4, "centre_eV": -5.78, "lower_mark_eV": -10.0, "upper_mark_eV": -2.7}}, "states_at_the_fermi_level_per_eV_per_atom": 0.23, "mean_states_per_eV_per_atom_in_ranges_from_the_fermi_level": {"−1.5 to 0 eV": 0.34, "−0.3 to 0 eV": 0.19, "0 to 0.3 eV": 0.23, "0 to 1.5 eV": 0.36}, "shares_at_the_fermi_level_percent": {"Mo 4d": 78, "Ga 4p": 11, "B 2p": 7, "Ga 4s": 3, "the rest": 2}, "states_at_the_fermi_level_per_eV_per_atom_of_its_element": {"Mo 4d": 0.54, "Ga 4s": 0.019, "Ga 4p": 0.073, "B 2p": 0.046}}, "ground_state": {"method": "r²SCAN", "program": "our DFT code", "energy_above_hull_meV_per_atom": 43, "magnetic_order": "none"}, "notes_on_the_results": {"notes": ["Within 1.5 eV of the Fermi level the density of states, per eV and atom and averaged over about 0.1 eV, is highest (0.97) at the lower end of that range. Within 1.5 eV of the Fermi level it is lowest (0.18) at −0.20 eV."]}, "run_times": {"this_property": ["Our DFT code, r²SCAN single point with density of states (6 atoms, 11×11×11 k-mesh, 21×21×21 k-mesh for the density of states): 23 s on 16 vCPUs (AMD EPYC)."]}}